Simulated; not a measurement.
{"formula": "Hf15SiO32", "space_group": "P1", "property": "spin–orbit splittings at the band edges", "method": {"name": "r²SCAN with spin–orbit coupling", "program": "dft", "known_error": "In our tests on 11 semiconductors with no atom heavier than tellurium, r²SCAN's split-off energies were typically 5% under the measured ones (in Carrier and Wei, arXiv:cond-mat/0403409), while its gaps are usually too narrow, and its spin splittings have had only one test against measurement (Sakano et al., arXiv:1205.3005)."}, "notes": ["The bands, and so the gap, were made self-consistent with spin–orbit coupling, with no atom moved.", "But for a few atoms, the crystal's cell is nearly 4 copies of a smaller one. The smaller cell's bands and phonon branches are folded into this one's zone, so a gap may be direct, or a state or mode lie at Γ, only by that folding.", "Coordinates of k are in the reciprocal axes of the conventional cell.", "The remaining notes are on the crystal's structure and ground state.", "The gap in r²SCAN is typically 20 to 30% too narrow, by our tests."], "values": {"r²SCAN_gap_without_the_coupling_eV": 4.7, "r²SCAN_gap_with_the_coupling_eV": 4.69, "valence_top_at": "Γ", "conduction_bottom_at": "near k = (0.04, 0.04, 0.04)", "valence_spin_splitting_meV": 0, "valence_spin_splitting_coefficient_α_eV_Å": "under 0.05", "conduction_spin_splitting_meV": 9, "conduction_spin_splitting_coefficient_α_eV_Å": 0.09}, "structure": {"cell": {"a": 7.356, "b": 7.421, "c": 10.188, "alpha": 84.07, "beta": 82.78, "gamma": 87.62}, "sites": [["Hf", "1a", 0, 0, 0], ["Hf", "1a", -0.0006, 0.0098, 0.5007], ["Hf", "1a", 0.1646, 0.2599, 0.2255], ["Hf", "1a", 0.2062, 0.7185, 0.2236], ["Hf", "1a", 0.2141, 0.7154, 0.7201], ["Hf", "1a", 0.4454, 0.0586, 0.5087], ["Hf", "1a", 0.4576, 0.0509, 0.9974], ["Hf", "1a", 0.4913, 0.5154, 0.4988], ["Hf", "1a", 0.5007, 0.5086, 0.0012], ["Hf", "1a", 0.6674, 0.7605, 0.7286], ["Hf", "1a", 0.6682, 0.7609, 0.2277], ["Hf", "1a", 0.7041, 0.2176, 0.229], ["Hf", "1a", 0.7268, 0.2248, 0.7305], ["Hf", "1a", 0.962, 0.5488, 0.5027], ["Hf", "1a", 0.962, 0.5395, 0.9955], ["Si", "1a", 0.1577, 0.2461, 0.7464], ["O", "1a", 0.0075, 0.2843, 0.609], ["O", "1a", 0.049, 0.8039, 0.3862], ["O", "1a", 0.0609, 0.7846, 0.8911], ["O", "1a", 0.1051, 0.4745, 0.3293], ["O", "1a", 0.1157, 0.4488, 0.814], ["O", "1a", 0.1955, 0.9807, 0.6357], ["O", "1a", 0.1987, 0.9925, 0.1304], ["O", "1a", 0.2229, 0.5163, 0.084], ["O", "1a", 0.2234, 0.5736, 0.5607], ["O", "1a", 0.2428, 0.1093, 0.3911], ["O", "1a", 0.2459, 0.1166, 0.8811], ["O", "1a", 0.3737, 0.2655, 0.6462], ["O", "1a", 0.4224, 0.6547, 0.3251], ["O", "1a", 0.4227, 0.6527, 0.8322], ["O", "1a", 0.4414, 0.2481, 0.1382], ["O", "1a", 0.4709, 0.7755, 0.0837], ["O", "1a", 0.4828, 0.7824, 0.5898], ["O", "1a", 0.5519, 0.2968, 0.3998], ["O", "1a", 0.5676, 0.2931, 0.8959], ["O", "1a", 0.6005, 0.975, 0.3344], ["O", "1a", 0.6185, 0.974, 0.8332], ["O", "1a", 0.6974, 0.4808, 0.6335], ["O", "1a", 0.7011, 0.4907, 0.1359], ["O", "1a", 0.7207, 0.0497, 0.5872], ["O", "1a", 0.7249, 0.0194, 0.0874], ["O", "1a", 0.7443, 0.613, 0.3932], ["O", "1a", 0.7503, 0.6016, 0.889], ["O", "1a", 0.9171, 0.167, 0.3364], ["O", "1a", 0.9313, 0.7555, 0.635], ["O", "1a", 0.9439, 0.152, 0.8278], ["O", "1a", 0.943, 0.7442, 0.133], ["O", "1a", 0.9701, 0.2688, 0.086]], "relaxed_in": "r²SCAN", "starting_structure": "a calculated one from the Open Quantum Materials Database"}, "ground_state": {"method": "r²SCAN", "program": "dft", "energy_above_hull_meV_per_atom": 52, "magnetic_order": "none"}, "notes_on_the_results": {"notes": ["Without the coupling, neither edge is a threefold level that lies clear of the other bands, so no split-off energy is given.", "Spins at the valence edge: the band's two branches lie within 1 meV of each other. Near Γ they have no splitting that is linear in k, or one with a coefficient under 0.05 eV Å. The fit gives about 0.023, which is too small to be resolved here.", "Spins at the conduction edge: the band's two branches lie 9.0 meV apart. The edge lies 0.052 Å⁻¹ from Γ, where time reversal makes them meet, and 2.4 meV lower than the band there. Near Γ they part by 2αk, with a linear coefficient α of 0.09 eV Å along [3 3 2], under 0.05 roughly along [3 −2 −1], and next to nothing at right angles to both. The spins mix Rashba's pattern with a radial one. Their component along any one axis makes up at most 84% of their squared length, with each direction of k weighted by its splitting squared. Rashba's pattern makes up 68% of the spins' squared length, with the same weights."]}, "run_times": {"this_property": ["r²SCAN+SOC single point with band energies (48 atoms, 18 k-points, with a search for the band edges over many further k-points): 7.5 min on 16 vCPUs (AMD EPYC)."]}}